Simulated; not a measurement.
{"formula": "C10H10V", "space_group": "P2_1/c", "property": "Bader charges", "method": {"name": "r²SCAN+rVV10, with Bader's analysis of the density", "program": "our DFT code", "known_error": "In our tests on over 100 crystals, our DFT code's and VASP's mean charges of an element differed by 0.01 e in the median, and by about 0.3 e at most, in perchlorates, where our DFT code's match a calculation with all the electrons."}, "notes": ["A Bader charge is not an oxidation state: in a salt it's usually smaller, and in an alloy it also counts how the atoms share the space.", "Our own script averages the atoms' charges, and gives any maximum of the density on a bond between two like atoms of a non-metal or metalloid to those atoms.", "The remaining notes are on the crystal's structure and ground state.", "Without a U, the gap in r²SCAN+rVV10 of a compound with moments on an open d shell can be several times too narrow.", "r²SCAN+rVV10 can choose the wrong magnetic order, or give one to a crystal that really has none."], "structure": {"cell": {"a": 5.545, "b": 8.274, "c": 9.905, "beta": 120.5}, "sites": [["V", "2a", 0, 0, 0], ["C", "4e", 0.0682, 0.1956, 0.1758], ["C", "4e", 0.1094, 0.2365, 0.5572], ["C", "4e", 0.2749, 0.0744, 0.2544], ["C", "4e", 0.3422, 0.1844, 0.063], ["C", "4e", 0.4441, 0.0675, 0.1847], ["H", "4e", -0.018, 0.1436, 0.4749], ["H", "4e", 0.0917, 0.7297, 0.298], ["H", "4e", 0.2984, -0.0004, 0.3499], ["H", "4e", 0.4238, 0.207, 0.9863], ["H", "4e", 0.3834, 0.0147, 0.783]], "relaxed_in": "r²SCAN+rVV10", "starting_structure": "a measured one from the Crystallography Open Database"}, "values": {"mean_charges_e": {"V": 1.27, "C": -0.2, "H": 0.07}, "mean_basin_volumes_Å3": {"V": 14.1, "C": 11.5, "H": 6.6}}, "ground_state": {"method": "r²SCAN+rVV10", "program": "our DFT code", "energy_above_hull_meV_per_atom": 197, "magnetic_order": "antiferromagnetic"}, "notes_on_the_results": {"notes": ["The remaining notes are on the crystal's structure and ground state.", "Its volume ends 6% smaller than in the measured structure from which it began. The calculation leaves out thermal and zero-point expansion."]}, "run_times": {"this_property": ["Our DFT code, r²SCAN+rVV10 single point with Bader charges (84 atoms, 60 k-points, spin-polarised): 3.3 min on 16 vCPUs (Intel Xeon)."]}}